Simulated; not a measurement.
{"formula": "SnN2Te2", "space_group": "C2/m", "property": "plasma frequency and Fermi velocity", "method": {"name": "r²SCAN+rVV10", "program": "The DFT code and BoltzTraP2 26.3.1", "known_error": "In our tests on 28 metals, its plasma frequencies missed the measured ones by 13% in the median and were mostly too high, most of all in the magnets Fe and FeSn, at 1.7 and 2.6 times the measured."}, "notes": ["BoltzTraP2 interpolated the bands from 1067 irreducible k-points. The sums over the Fermi surface are at 300 K, without spin–orbit coupling. The plasma frequency is Drude's, unscreened. All electrons are taken to have one mean free path λ, which isn't calculated. Correlations that make electrons heavier are left out."], "caution": "Some of these results are doubtful; see the notes after them.", "structure": {"cell": {"a": 7.064, "b": 4.099, "c": 10.512, "beta": 98.92}, "sites": [["Sn", "2a", 0, 0, 0], ["N", "4i", 0.0583, 0, 0.4713], ["Te", "4i", 0.3727, 0, 0.1687]], "relaxed_in": "r²SCAN+rVV10", "starting_structure": "a calculated one from the Alexandria database"}, "values": {"plasma_frequency_eV": 1.11, "rms_fermi_velocity_1e5_m_per_s": 2.33, "resistivity_times_mean_free_path_1e-16_ohm_m2": 105, "lowest_plasma_frequency_eV": 0.13, "highest_plasma_frequency_eV": 1.37, "resistivity_times_mean_free_path_along_best_axis_1e-16_ohm_m2": 68.7, "resistivity_times_mean_free_path_along_worst_axis_1e-16_ohm_m2": null}, "ground_state": {"method": "r²SCAN+rVV10", "program": "dft", "energy_above_hull_meV_per_atom": 60, "magnetic_order": "none"}, "notes_on_the_results": {"notes": ["The plasma frequency is 1.37 eV along a, 1.35 along b and 0.13 normal to the ab plane, with a root mean square of 1.11. On their own k-mesh, these sums have 0.26 states per eV and atom at the Fermi level.", "The resistivity times λ is 68.7 × 10⁻¹⁶ Ω m² along a, 72.5 along b and 4500 normal to the ab plane, with a harmonic mean of 105. A product of over 999 isn't given as a value, since it is only rough, and the k-mesh's noise can make it far too low.", "A plasma frequency under 0.2 eV may be mostly the k-mesh's noise.", "In this method it has few carriers, whose number rests on a slight overlap of the bands, so these figures are only rough."]}, "run_times": {"this_property": ["r²SCAN+rVV10 single point with band energies, 5 runs (5 atoms, 300 k-points): from 7 s (bands at 164 k-points) to 15 s (bands at 1,067 k-points) on 16 vCPUs (AMD EPYC), summing to 51 s.", "BoltzTraP2, band interpolation and Boltzmann transport, 3 runs (5 atoms, 3 bands): from 3 s (164 irreducible k-points) to 8 s (1,067 irreducible k-points) on 4 vCPUs (AMD EPYC), summing to 15 s.", "Together these used 15 vCPU-minutes."]}}